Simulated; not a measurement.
{"material": "amorphous SiO₂/largely crystalline HfO₂ with an oxide layer of 50% Mo and 50% Pm", "family": "dipole layers between amorphous silica and largely crystalline hafnia", "design": {"dopant": "Mo", "codopant": "Pm", "share": 50}, "added_cations_1e14_per_cm2": {"Mo": 3.63, "Pm": 3.63}, "method": "Learned potentials made this structure. NEP89 quenched the two films, and PET-MAD relaxed them, and then, with every mass set to 25 u, melted the middle of the stack at 5000 K, held it at 3200 K for 4.5 ps, cooled it to 1400 K in 9 ps and then to 100 K, and relaxed it. r²SCAN in our DFT code at 500 eV (PAW, Γ point, dipole correction) then relaxed it for up to 12 steps, towards 0.12 eV/Å. Atoms tagged 0 stayed where the potentials put them, and those tagged 2 moved as one body. The undoped stacks' and crystalline oxides' values were calculated beforehand in our DFT code, with the same PAW files. A threshold shift is the vacuum step of a blank, which is the same stack with a layer of HfO₂, less this stack's. The learned potential is poor for open 4f shells, so it melted La in place of Pm, and only the DFT relaxation tells the two apart. There Pm is trivalent, with its 4f electrons held in the core, so their levels are left out of the gap.", "check_against_measurements": "This method missed its check: for six elements, differences between mean shifts were 0.32 V off, where 0.25 was allowed and predicting no change gives 0.44. That supports a large change's direction, and not its size. The other quantities are unchecked. No measured shift was compared for Mo. No measured shift was compared for Pm.", "limits": "There is no silicon channel, gate metal or fixed charge, and the layer was put at the interface by hand. The potentials have no explicit long-range electrostatics. PET-MAD's energies favour large dipoles more than r²SCAN's do, so it probably exaggerates differences between layers. The slab's free faces can set its gap. The melt's height is fixed by an assumed volume for each oxide, which the added thickness mostly repeats.", "note": "This is one small glass. Its step scatters from glass to glass by 0.6 to 1.2 V, depending on the layer, so only the mean of many is a prediction. A state's shares are as our DFT code divides it among the atoms, and another division would give other shares.", "caution": "Some of these results are doubtful; see the notes after them.", "zero_of_the_shifts": "The blank only adds HfO₂ to HfO₂, which should shift nothing, yet its vacuum step lies 0.26 ± 0.05 V from that of the stack with no layer, for an unknown cause. So the zero of these shifts is unsure by about that much, and those from the blank were mostly more negative than the measured ones.", "threshold_shift_of_all_cells_V": {"mean": -0.366, "standard_error": 0.074, "cells": 124, "mean_from_the_stack_with_no_layer": -0.095}, "r2SCAN": {"vacuum_step_hafnia_less_silica_eV": -1.381, "slab_gap_eV": 2.9, "highest_filled_state_shares": {"O": 0.95, "Si": 0.02, "Hf": 0.02, "Pm": 0.01, "Mo": 0.0}, "lowest_empty_state_shares": {"O": 0.38, "Si": 0.0, "Hf": 0.06, "Pm": 0.0, "Mo": 0.56}, "threshold_shift_V": -0.543, "largest_force_left_eV_per_angstrom": 0.159, "dopants": {"Mo": {"effective_coordination_number": 4.2, "oxygen_bond_angstrom": 1.797, "share_of_its_oxygens_on_Si": 0.17, "share_of_its_oxygens_on_Hf": 0.39}, "Pm": {"effective_coordination_number": 6.19, "oxygen_bond_angstrom": 2.408, "share_of_its_oxygens_on_Si": 0.33, "share_of_its_oxygens_on_Hf": 0.33}}, "Si_O_Si_bridges": 44, "oxygens_on_one_Si": 8, "O_O_bonds": 0}, "structure_from_the_learned_potentials": {"cell_angstrom": [10.5, 10.5, 30.0], "elements": "O O O O O Si O Si O O O O Si O Si O Si O Si O O O O Si O Si Si Si O Si O O O Si O Si Si O Si Si O O Si O O Si O Si O O O O O O O Si Si O O O O Si O O O O O O Si O O Si O O O O Hf O Hf Hf Hf Hf O O O O O O O Hf O O O O O O Hf O Hf Hf O O O O O O Hf O O O O Hf O Hf O O O Hf O Hf O O O O Hf O O O O O Hf Hf Hf O O Hf Hf O O Hf O Hf Hf Hf Pm O Mo O Mo O O O O Mo O Pm O Pm O O O O O Mo O O O O Pm O", "tags": "11101000101010011001111111101001000111111101001000110011101000000100001011211122222121222121112122121111212211212121222222112212221211111211211211111111111111111111111111", "positions_angstrom": [[3.774, 2.049, 9.998], [2.458, 7.811, 9.961], [5.616, 5.817, 11.515], [7.817, 4.798, 7.961], [10.348, 6.726, 12.534], [1.522, 1.25, 6.21], [5.402, 3.393, 7.704], [4.64, 0.647, 6.341], [5.95, 10.047, 12.922], [2.52, 8.545, 5.39], [4.064, 4.721, 9.72], [1.077, 5.396, 6.691], [4.284, 0.661, 9.327], [9.558, 6.74, 7.922], [8.636, 4.002, 6.805], [8.035, 10.465, 11.431], [2.892, 7.688, 11.542], [3.071, 0.876, 6.096], [10.462, 2.067, 8.564], [4.238, 8.617, 11.66], [6.225, 7.563, 14.204], [7.408, 6.567, 9.667], [3.83, 0.81, 12.303], [9.652, 5.57, 11.68], [9.799, 1.818, 11.769], [8.271, 4.808, 16.014], [4.814, 10.108, 11.774], [1.106, 8.886, 6.108], [0.051, 4.26, 12.135], [4.436, 5.568, 5.709], [0.708, 10.421, 5.647], [0.574, 2.988, 9.763], [4.964, 9.688, 5.708], [10.241, 6.297, 6.503], [1.336, 2.779, 5.605], [7.392, 9.407, 12.461], [4.255, 5.033, 11.28], [0.049, 9.82, 11.423], [3.426, 2.23, 11.585], [9.521, 0.425, 10.93], [3.096, 6.052, 11.8], [9.681, 5.411, 10.056], [2.011, 4.146, 6.237], [9.552, 0.932, 9.343], [1.316, 8.785, 7.734], [4.153, 4.334, 8.189], [1.88, 2.439, 11.92], [5.995, 3.208, 6.18], [0.04, 7.7, 5.725], [4.352, 5.691, 7.33], [8.071, 5.56, 12.046], [7.495, 6.284, 16.171], [7.597, 3.036, 6.074], [9.241, 5.176, 5.835], [2.973, 10.232, 9.262], [0.432, 2.872, 11.368], [7.028, 6.511, 11.243], [9.753, 3.099, 7.546], [2.116, 8.14, 12.851], [5.626, 4.54, 5.315], [3.855, 8.33, 7.629], [4.02, 8.399, 5.999], [4.667, 7.1, 5.263], [5.421, 1.825, 5.576], [1.115, 1.322, 7.755], [5.385, 0.044, 10.34], [2.792, 3.655, 7.59], [5.012, 0.698, 7.926], [2.661, 8.774, 8.651], [3.067, 4.83, 5.195], [4.174, 3.602, 12.07], [8.626, 5.834, 8.891], [9.346, 8.643, 21.048], [1.993, 0.14, 14.648], [2.331, 2.055, 24.804], [9.202, 8.226, 15.881], [4.15, 7.974, 20.936], [6.996, 3.795, 15.585], [7.58, 8.452, 24.377], [2.329, 5.866, 23.281], [0.58, 8.454, 24.379], [0.58, 3.202, 24.379], [7.581, 6.979, 22.989], [0.272, 9.75, 17.635], [0.58, 9.704, 22.794], [2.337, 2.057, 21.385], [0.581, 1.731, 22.989], [5.831, 7.308, 24.803], [0.581, 4.454, 22.796], [5.593, 5.251, 19.463], [9.328, 9.746, 24.75], [1.106, 7.398, 15.398], [4.053, 3.222, 16.635], [2.325, 7.954, 17.838], [9.329, 2.055, 24.802], [7.89, 0.85, 19.242], [4.081, 8.452, 24.38], [7.579, 1.73, 22.988], [9.578, 10.066, 19.542], [5.829, 5.866, 23.281], [0.859, 3.829, 19.299], [6.031, 8.724, 20.674], [5.25, 1.437, 14.865], [7.525, 5.941, 19.307], [2.33, 7.306, 24.805], [3.486, 1.667, 19.053], [5.829, 0.617, 23.278], [9.33, 7.306, 24.804], [8.061, 8.748, 18.922], [2.391, 6.8, 21.195], [4.078, 4.452, 22.798], [9.396, 4.958, 19.253], [7.58, 9.703, 22.793], [2.537, 3.346, 18.208], [4.078, 9.702, 22.796], [1.014, 9.114, 19.912], [2.328, 9.747, 24.753], [2.329, 0.617, 23.279], [0.58, 6.98, 22.99], [9.33, 0.618, 23.278], [5.83, 2.056, 24.804], [5.829, 4.498, 24.755], [5.683, 6.267, 21.193], [6.14, 3.418, 20.164], [7.58, 3.202, 24.379], [4.08, 1.73, 22.99], [3.952, 7.242, 15.808], [4.08, 6.979, 22.993], [7.578, 4.453, 22.796], [2.327, 4.497, 24.756], [7.566, 2.054, 20.736], [9.33, 5.867, 23.28], [7.68, 7.595, 20.576], [3.734, 4.166, 19.65], [0.688, 1.051, 19.41], [2.241, 10.257, 18.573], [4.195, 2.458, 20.766], [9.329, 4.496, 24.752], [3.614, 9.584, 19.905], [0.281, 7.86, 17.123], [5.83, 9.748, 24.752], [0.529, 7.428, 20.753], [0.447, 2.388, 20.788], [4.08, 3.202, 24.38], [1.094, 5.486, 14.194], [8.79, 4.349, 17.479], [1.156, 1.569, 15.363], [1.594, 3.1, 14.633], [7.391, 7.97, 15.413], [4.372, 7.064, 19.114], [9.515, 4.965, 15.031], [9.4, 0.949, 21.224], [10.497, 6.666, 18.812], [5.627, 2.61, 16.084], [10.001, 1.231, 15.126], [4.184, 9.573, 15.067], [8.204, 9.132, 13.833], [5.876, 10.073, 18.72], [6.223, 1.698, 17.405], [2.354, 5.232, 17.188], [9.413, 6.09, 21.115], [5.73, 1.083, 21.127], [6.394, 9.07, 16.388], [3.548, 6.586, 17.368], [1.659, 1.759, 17.113], [5.045, 5.481, 17.498], [3.76, 10.125, 17.15], [9.082, 3.397, 20.486], [0.174, 9.012, 13.592], [7.105, 8.042, 11.681]]}, "structure_after_r2SCAN": {"cell_angstrom": [10.5, 10.5, 30.0], "elements": "O O O O O Si O Si O O O O Si O Si O Si O Si O O O O Si O Si Si Si O Si O O O Si O Si Si O Si Si O O Si O O Si O Si O O O O O O O Si Si O O O O Si O O O O O O Si O O Si O O O O Hf O Hf Hf Hf Hf O O O O O O O Hf O O O O O O Hf O Hf Hf O O O O O O Hf O O O O Hf O Hf O O O Hf O Hf O O O O Hf O O O O O Hf Hf Hf O O Hf Hf O O Hf O Hf Hf Hf Pm O Mo O Mo O O O O Mo O Pm O Pm O O O O O Mo O O O O Pm O", "tags": "11101000101010011001111111101001000111111101001000110011101000000100001011211122222121222121112122121111212211212121222222112212221211111211211211111111111111111111111111", "positions_angstrom": [[3.835, 2.042, 9.977], [2.522, 7.805, 9.959], [5.645, 5.824, 11.539], [7.817, 4.798, 7.961], [10.308, 6.791, 12.466], [1.522, 1.25, 6.21], [5.402, 3.393, 7.704], [4.64, 0.647, 6.341], [6.099, 10.064, 12.89], [2.52, 8.545, 5.39], [4.075, 4.747, 9.718], [1.077, 5.396, 6.691], [4.303, 0.628, 9.331], [9.558, 6.74, 7.922], [8.636, 4.002, 6.805], [8.116, 10.397, 11.336], [2.911, 7.704, 11.546], [3.071, 0.876, 6.096], [10.462, 2.067, 8.564], [4.231, 8.647, 11.792], [6.568, 7.922, 14.439], [7.425, 6.575, 9.693], [3.984, 0.867, 12.288], [9.694, 5.563, 11.667], [9.738, 1.956, 11.717], [8.762, 5.072, 16.026], [4.896, 10.109, 11.798], [1.106, 8.886, 6.108], [0.212, 4.326, 12.095], [4.436, 5.568, 5.709], [0.708, 10.421, 5.647], [0.615, 2.996, 9.737], [4.964, 9.688, 5.708], [10.241, 6.297, 6.503], [1.336, 2.779, 5.605], [7.548, 9.389, 12.453], [4.286, 5.043, 11.277], [0.186, 10.034, 11.561], [3.469, 2.229, 11.557], [9.576, 0.5, 10.953], [3.136, 6.063, 11.825], [9.684, 5.388, 10.039], [2.011, 4.146, 6.237], [9.585, 0.928, 9.347], [1.316, 8.785, 7.734], [4.153, 4.334, 8.189], [1.899, 2.326, 11.874], [5.995, 3.208, 6.18], [0.04, 7.7, 5.725], [4.352, 5.691, 7.33], [8.108, 5.451, 12.032], [8.08, 6.596, 16.239], [7.597, 3.036, 6.074], [9.241, 5.176, 5.835], [2.968, 10.233, 9.261], [0.479, 2.904, 11.346], [7.089, 6.465, 11.279], [9.753, 3.099, 7.546], [1.995, 8.048, 12.785], [5.626, 4.54, 5.315], [3.855, 8.33, 7.629], [4.02, 8.399, 5.999], [4.667, 7.1, 5.263], [5.421, 1.825, 5.576], [1.115, 1.322, 7.755], [5.399, -0.05, 10.313], [2.792, 3.655, 7.59], [5.012, 0.698, 7.926], [2.661, 8.774, 8.651], [3.067, 4.83, 5.195], [4.177, 3.615, 12.048], [8.626, 5.834, 8.891], [9.865, 8.934, 21.001], [2.94, 0.551, 14.754], [2.861, 2.376, 24.775], [9.689, 8.677, 15.818], [4.684, 8.265, 20.924], [7.454, 4.085, 15.69], [8.11, 8.774, 24.348], [2.859, 6.188, 23.253], [1.11, 8.775, 24.351], [1.11, 3.524, 24.35], [8.11, 7.301, 22.96], [0.771, 9.999, 17.643], [1.109, 10.026, 22.766], [2.861, 2.306, 21.352], [1.111, 2.052, 22.96], [6.361, 7.629, 24.774], [1.111, 4.776, 22.768], [6.1, 5.53, 19.442], [9.858, 10.068, 24.721], [1.448, 7.584, 15.352], [4.481, 3.466, 16.511], [2.797, 8.259, 17.831], [9.859, 2.376, 24.774], [8.405, 1.126, 19.215], [4.611, 8.774, 24.351], [8.109, 2.051, 22.96], [10.102, 10.346, 19.491], [6.359, 6.188, 23.252], [1.371, 4.122, 19.292], [6.558, 9.01, 20.66], [5.958, 1.564, 15.044], [8.04, 6.197, 19.284], [2.86, 7.627, 24.776], [3.907, 1.959, 18.992], [6.359, 0.938, 23.25], [9.86, 7.627, 24.776], [8.553, 9.022, 18.891], [2.919, 7.095, 21.175], [4.608, 4.774, 22.769], [9.926, 5.239, 19.248], [8.109, 10.025, 22.764], [2.996, 3.64, 18.143], [4.608, 10.024, 22.767], [1.556, 9.422, 19.945], [2.857, 10.069, 24.724], [2.859, 0.939, 23.251], [1.11, 7.302, 22.961], [9.86, 0.939, 23.249], [6.36, 2.378, 24.775], [6.359, 4.82, 24.726], [6.203, 6.564, 21.16], [6.655, 3.729, 20.201], [8.11, 3.523, 24.351], [4.61, 2.052, 22.961], [4.391, 7.612, 15.831], [4.61, 7.3, 22.964], [8.108, 4.775, 22.767], [2.857, 4.818, 24.727], [8.084, 2.339, 20.704], [9.86, 6.188, 23.251], [8.203, 7.875, 20.525], [4.264, 4.422, 19.574], [1.212, 1.345, 19.343], [2.799, 10.499, 18.592], [4.699, 2.723, 20.681], [9.859, 4.817, 24.724], [4.166, 9.899, 19.933], [0.814, 8.11, 17.115], [6.36, 10.069, 24.723], [1.057, 7.726, 20.738], [0.969, 2.652, 20.738], [4.61, 3.523, 24.352], [1.309, 5.841, 13.922], [9.358, 4.631, 17.463], [1.812, 1.869, 15.187], [2.058, 3.434, 14.437], [7.887, 8.275, 15.524], [4.866, 7.35, 19.095], [9.9, 5.169, 14.935], [9.927, 1.236, 21.189], [11.014, 6.954, 18.809], [6.116, 2.871, 16.182], [10.79, 1.15, 14.728], [4.928, 9.853, 15.247], [8.503, 9.298, 13.766], [6.416, 10.371, 18.785], [6.583, 2.127, 17.653], [2.851, 5.536, 17.206], [9.936, 6.386, 21.096], [6.248, 1.357, 21.058], [6.982, 9.422, 16.55], [4.056, 6.871, 17.361], [2.026, 2.169, 16.962], [5.555, 5.772, 17.456], [4.408, 10.399, 17.29], [9.598, 3.675, 20.465], [0.394, 9.334, 13.698], [7.209, 7.971, 11.8]]}, "notes_on_the_results": {"known_limit": "Where our DFT code holds a lanthanide's 4f shell in the core, it uses pslibrary's PAW files with an added f projector. That projector was set by agreement with VASP, so a repeat in VASP isn't wholly independent. "}, "run_times": ["melt and quench of 2 cells with the learned potential PET-MAD, 64 runs (170 atoms): 2,472 to 7,018 s each on 4 vCPUs (AMD EPYC, Intel Xeon).", "r²SCAN relaxation in our DFT code, 126 runs (170 atoms): 130 to 1,284 s each on 16 vCPUs (AMD EPYC, Intel Xeon).", "HSE06 single point in our DFT code, 4 runs (170 atoms): 498 to 1,972 s each on 16 vCPUs (AMD EPYC, Intel Xeon)."]}